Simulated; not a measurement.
{"formula": "Cs3AlGe2O7", "space_group": "C2/c", "property": "band gap", "method": {"name": "HSE06, without phonons or spin–orbit coupling, but for the values that name the coupling", "program": "dft"}, "notes": ["Coordinates of k are in the reciprocal axes of the conventional cell."], "values": {"band_gap_eV": 5.3, "gap_type": "indirect, but nearly direct", "valence_top_at": "zone-boundary point k = (0, 1, 0)", "conduction_bottom_at": "Γ", "least_direct_gap_eV": 5.31, "least_direct_gap_at": "Γ", "band_gap_with_spin_orbit_eV": 5.3}, "structure": {"cell": {"a": 9.684, "b": 17.272, "c": 7.657, "beta": 126.72}, "sites": [["Cs", "4e", 0, 0.0125, 0.25], ["Cs", "8f", 0.2112, 0.1956, 0.7307], ["Al", "4e", 0, 0.4415, 0.25], ["Ge", "8f", 0.1618, 0.4009, 0.7388], ["O", "4e", 0, 0.6444, 0.25], ["O", "8f", 0.1005, 0.3788, 0.476], ["O", "8f", 0.1403, 0.1361, 0.0607], ["O", "8f", 0.158, 0.4979, 0.2661]], "relaxed_in": "r²SCAN", "starting_structure": "a measured one from the Crystallography Open Database"}, "ground_state": {"method": "r²SCAN", "program": "dft", "energy_above_hull_meV_per_atom": 0, "band_gap_eV": 4.29, "magnetic_order": "none"}, "notes_on_the_results": {"notes": ["Spin–orbit coupling doesn't change the gap in r²SCAN on this structure, and so is taken not to change HSE06's."], "on_the_method": {"known_error": "In our tests on crystals other than halides to which it gave 4 to 6 eV, HSE06 missed 14 measured band gaps by 0.4 eV on average, nearly always too narrow, and 28 edges of absorption by as much, either way."}}, "run_times": {"this_property": ["HSE06 single point with band energies (26 atoms, 12 k-points, bands at 3 k-points): 42 s on 16 vCPUs (AMD EPYC).", "r²SCAN+SOC single point with band energies (26 atoms, 3×3×3 k-mesh, with a search for the band edges over many further k-points): 31 s on 16 vCPUs (AMD EPYC).", "Together these used 19 vCPU-minutes.", "Of these, the runs added for a study of the band edges with spin–orbit coupling (methods run: r²SCAN+SOC) used 8.3 vCPU-minutes.", "A calculation may also rest on runs that weren't added for it."]}}